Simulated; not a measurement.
{"material": "amorphous SiO₂/largely crystalline HfO₂ with an oxide layer of 50% Ag and 50% Dy", "family": "dipole layers between amorphous silica and largely crystalline hafnia", "design": {"dopant": "Ag", "codopant": "Dy", "share": 50}, "added_cations_1e14_per_cm2": {"Ag": 3.63, "Dy": 3.63}, "method": "Learned potentials made this structure. NEP89 quenched the two films, and PET-MAD relaxed them, and then, with every mass set to 25 u, melted the middle of the stack at 5000 K, held it at 3200 K for 4.5 ps, cooled it to 1400 K in 9 ps and then to 100 K, and relaxed it. r²SCAN in our DFT code at 500 eV (PAW, Γ point, dipole correction) then relaxed it for up to 12 steps, towards 0.12 eV/Å. Atoms tagged 0 stayed where the potentials put them, and those tagged 2 moved as one body. The undoped stacks' and crystalline oxides' values were calculated beforehand in our DFT code, with the same PAW files. A threshold shift is the vacuum step of a blank, which is the same stack with a layer of HfO₂, less this stack's. The learned potential is poor for open 4f shells, so it melted Y in place of Dy, and only the DFT relaxation tells the two apart. There Dy is trivalent, with its 4f electrons held in the core, so their levels are left out of the gap.", "check_against_measurements": "This method missed its check: for six elements, differences between mean shifts were 0.32 V off, where 0.25 was allowed and predicting no change gives 0.44. That supports a large change's direction, and not its size. The other quantities are unchecked. No measured shift was compared for Ag. Measured with Dy alone, in other stacks: about −0.25 V from a 1 nm cap, of which an unknown share reached the interface (Van Elshocht et al., Journal of Vacuum Science and Technology B 27, 209, 2009).", "limits": "There is no silicon channel, gate metal or fixed charge, and the layer was put at the interface by hand. The potentials have no explicit long-range electrostatics. PET-MAD's energies favour large dipoles more than r²SCAN's do, so it probably exaggerates differences between layers. The slab's free faces can set its gap. The melt's height is fixed by an assumed volume for each oxide, which the added thickness mostly repeats.", "note": "This is one small glass. Its step scatters from glass to glass by 0.6 to 1.2 V, depending on the layer, so only the mean of many is a prediction. A state's shares are as our DFT code divides it among the atoms, and another division would give other shares.", "caution": "Some of these results are doubtful; see the notes after them.", "zero_of_the_shifts": "The blank only adds HfO₂ to HfO₂, which should shift nothing, yet its vacuum step lies 0.26 ± 0.05 V from that of the stack with no layer, for an unknown cause. So the zero of these shifts is unsure by about that much, and those from the blank were mostly more negative than the measured ones.", "threshold_shift_of_all_cells_V": {"mean": -0.834, "standard_error": 0.084, "cells": 120, "mean_from_the_stack_with_no_layer": -0.566}, "r2SCAN": {"vacuum_step_hafnia_less_silica_eV": 0.731, "slab_gap_eV": 2.143, "highest_filled_state_shares": {"Si": 0.0, "O": 0.41, "Hf": 0.02, "Ag": 0.57, "Dy": 0.01}, "lowest_empty_state_shares": {"Si": 0.14, "O": 0.6, "Hf": 0.01, "Ag": 0.24, "Dy": 0.02}, "threshold_shift_V": -2.752, "largest_force_left_eV_per_angstrom": 0.128, "dopants": {"Ag": {"effective_coordination_number": 2.84, "oxygen_bond_angstrom": 2.209, "share_of_its_oxygens_on_Si": 0.64, "share_of_its_oxygens_on_Hf": 0.36}, "Dy": {"effective_coordination_number": 4.63, "oxygen_bond_angstrom": 2.215, "share_of_its_oxygens_on_Si": 0.28, "share_of_its_oxygens_on_Hf": 0.61}}, "Si_O_Si_bridges": 45, "oxygens_on_one_Si": 6, "O_O_bonds": 0}, "structure_from_the_learned_potentials": {"cell_angstrom": [10.5, 10.5, 29.0], "elements": "Si O O Si O O Si O O O O O O O O O O O Si Si O Si O O O O Si Si O O Si O O Si Si O Si O Si Si O O O O Si Si O O O O O O O Si Si O O O Si Si Si O O Si O O O Si O O O Si O Hf Hf O Hf O O O Hf O O Hf O O O O O O Hf Hf Hf O O O O Hf O Hf Hf O O Hf Hf O O Hf O Hf Hf O Hf O Hf O Hf O O O O O Hf O O Hf O O O Hf O O O O O O O O O O O Hf O Hf O Ag O Dy Dy Dy O O O Ag O Ag Ag O O Dy", "tags": "1101100101110010011011110110010001000101000001111001001000110110100010101112221221122122211212112222111212211222211211112211221211212112212211121111111111111111", "positions_angstrom": [[5.097, 9.506, 11.243], [3.713, 6.709, 9.984], [6.627, 9.704, 5.629], [9.476, 2.015, 12.244], [8.59, 6.419, 12.132], [6.718, 4.893, 7.823], [4.509, 2.993, 8.536], [5.9, 2.899, 9.368], [7.6, 8.615, 7.921], [9.209, 2.845, 13.56], [5.872, 6.102, 11.608], [6.386, 9.102, 10.341], [5.556, 5.339, 5.486], [1.045, 4.351, 6.147], [4.003, 9.899, 10.135], [8.348, 3.036, 8.486], [1.243, 9.675, 5.76], [7.591, 4.518, 10.47], [1.966, 4.928, 12.522], [0.204, 8.68, 6.537], [4.476, 8.227, 12.07], [7.023, 0.446, 12.946], [2.436, 10.235, 12.602], [10.381, 8.261, 13.067], [4.457, 6.346, 7.606], [8.021, 1.273, 11.883], [4.357, 6.686, 11.474], [7.862, 9.688, 6.706], [9.864, 2.401, 6.45], [1.744, 4.164, 11.065], [4.021, 10.445, 8.646], [7.293, 3.114, 6.038], [2.915, 6.08, 5.513], [1.012, 2.961, 10.206], [3.371, 5.82, 8.668], [4.822, 3.277, 6.957], [7.117, 3.914, 9.067], [8.952, 9.238, 10.0], [1.555, 5.878, 6.402], [7.424, 6.0, 11.099], [3.652, 4.265, 9.086], [3.831, 10.454, 5.525], [1.917, 5.953, 7.984], [3.85, 1.557, 8.735], [6.113, 4.17, 6.484], [1.387, 0.354, 11.606], [7.606, 6.91, 9.779], [0.586, 5.779, 12.682], [5.572, 0.213, 12.177], [1.891, 1.73, 6.378], [5.171, 9.845, 7.664], [1.826, 1.638, 10.668], [8.015, 0.734, 7.195], [0.844, 2.901, 6.883], [10.163, 7.0, 12.116], [9.223, 9.119, 6.028], [2.683, 10.059, 7.81], [0.941, 3.118, 8.496], [0.014, 8.761, 9.751], [7.599, 8.472, 9.512], [2.395, 0.167, 6.324], [3.278, 5.946, 12.397], [7.637, 9.547, 13.365], [8.362, 2.306, 7.016], [0.975, 9.784, 10.46], [4.749, 7.971, 5.607], [0.517, 7.113, 6.145], [4.431, 6.442, 5.991], [0.073, 7.319, 10.523], [0.293, 8.938, 8.144], [9.998, 2.789, 10.862], [5.069, 9.499, 6.065], [9.5, 3.969, 16.057], [6.409, 2.071, 19.231], [9.18, 0.562, 17.854], [3.685, 9.105, 21.695], [4.802, 7.357, 21.983], [6.168, 0.354, 23.456], [2.255, 0.312, 19.434], [3.684, 5.61, 21.695], [4.8, 0.356, 21.981], [10.303, 7.333, 19.796], [7.844, 2.315, 17.478], [7.466, 9.099, 23.084], [3.685, 2.108, 21.693], [10.044, 9.159, 17.832], [8.936, 5.603, 21.695], [6.212, 2.1, 21.497], [8.61, 0.35, 23.506], [6.593, 3.93, 15.108], [9.081, 7.277, 17.986], [2.217, 9.104, 23.088], [1.209, 5.584, 19.412], [3.361, 3.858, 23.507], [2.531, 5.484, 17.602], [5.073, 3.842, 19.85], [8.61, 3.848, 23.505], [4.8, 3.859, 21.981], [8.615, 7.352, 23.512], [7.462, 2.099, 23.082], [8.115, 2.664, 15.301], [7.489, 0.198, 18.918], [1.614, 7.206, 15.199], [2.215, 2.106, 23.083], [3.715, 7.303, 18.241], [0.919, 3.856, 23.457], [8.937, 9.099, 21.694], [1.088, 9.101, 19.335], [2.363, 7.237, 19.717], [10.054, 7.351, 21.987], [10.05, 3.851, 21.982], [0.966, 9.095, 21.504], [7.465, 5.6, 23.084], [10.269, 0.345, 19.81], [6.198, 9.152, 19.395], [3.366, 7.358, 23.514], [1.282, 2.081, 19.382], [7.524, 7.609, 19.226], [5.085, 2.239, 17.784], [5.103, 0.388, 19.839], [6.213, 9.098, 21.5], [6.173, 7.352, 23.457], [3.799, 3.83, 18.241], [2.386, 3.893, 19.712], [6.169, 3.854, 23.455], [2.214, 5.607, 23.087], [2.388, 8.803, 17.797], [0.962, 2.1, 21.499], [7.888, 5.558, 17.895], [9.095, 3.899, 18.118], [6.213, 5.602, 21.499], [6.741, 1.444, 14.173], [0.963, 5.6, 21.501], [10.318, 3.953, 19.819], [10.363, 2.162, 17.968], [3.361, 0.358, 23.506], [8.934, 2.099, 21.691], [5.019, 8.895, 17.817], [0.923, 7.351, 23.462], [0.919, 0.356, 23.457], [7.554, 3.763, 19.563], [6.458, 5.58, 19.348], [5.038, 7.328, 19.873], [10.051, 0.35, 21.982], [3.257, 10.227, 15.544], [7.435, 5.849, 15.42], [2.262, 4.216, 13.948], [3.613, 0.277, 17.668], [2.617, 8.766, 14.168], [9.208, 9.141, 14.719], [2.523, 2.329, 17.718], [10.448, 5.697, 17.778], [8.582, 7.59, 16.051], [4.808, 0.884, 14.847], [0.056, 0.814, 12.464], [8.108, 0.944, 9.697], [4.517, 3.948, 14.573], [5.03, 5.599, 17.922], [9.009, 0.571, 15.83], [1.064, 5.295, 15.758]]}, "structure_after_r2SCAN": {"cell_angstrom": [10.5, 10.5, 29.0], "elements": "Si O O Si O O Si O O O O O O O O O O O Si Si O Si O O O O Si Si O O Si O O Si Si O Si O Si Si O O O O Si Si O O O O O O O Si Si O O O Si Si Si O O Si O O O Si O O O Si O Hf Hf O Hf O O O Hf O O Hf O O O O O O Hf Hf Hf O O O O Hf O Hf Hf O O Hf Hf O O Hf O Hf Hf O Hf O Hf O Hf O O O O O Hf O O Hf O O O Hf O O O O O O O O O O O Hf O Hf O Ag O Dy Dy Dy O O O Ag O Ag Ag O O Dy", "tags": "1101100101110010011011110110010001000101000001111001001000110110100010101112221221122122211212112222111212211222211211112211221211212112212211121111111111111111", "positions_angstrom": [[5.098, 9.531, 11.197], [3.714, 6.746, 9.955], [6.627, 9.704, 5.629], [9.418, 2.154, 12.116], [8.592, 6.438, 12.042], [6.718, 4.893, 7.823], [4.509, 2.993, 8.536], [5.898, 2.905, 9.352], [7.6, 8.615, 7.921], [9.135, 3.18, 13.258], [5.856, 6.126, 11.559], [6.359, 9.067, 10.304], [5.556, 5.339, 5.486], [1.045, 4.351, 6.147], [3.966, 9.848, 10.103], [8.348, 3.036, 8.486], [1.243, 9.675, 5.76], [7.582, 4.503, 10.472], [1.905, 5.061, 12.475], [0.204, 8.68, 6.537], [4.502, 8.269, 12.066], [6.978, 0.671, 12.777], [2.38, 10.228, 12.473], [10.169, 8.477, 12.82], [4.457, 6.346, 7.606], [8.026, 1.372, 11.674], [4.354, 6.735, 11.452], [7.862, 9.688, 6.706], [9.864, 2.401, 6.45], [1.65, 4.31, 11.02], [4.021, 10.445, 8.646], [7.293, 3.114, 6.038], [2.915, 6.08, 5.513], [1.031, 3.041, 10.182], [3.371, 5.82, 8.668], [4.822, 3.277, 6.957], [7.117, 3.914, 9.067], [8.925, 9.181, 10.003], [1.555, 5.878, 6.402], [7.406, 5.994, 11.064], [3.652, 4.265, 9.086], [3.831, 10.454, 5.525], [1.917, 5.953, 7.984], [3.85, 1.557, 8.735], [6.113, 4.17, 6.484], [1.324, 0.463, 11.587], [7.581, 6.87, 9.714], [0.569, 5.976, 12.705], [5.54, 0.316, 12.02], [1.891, 1.73, 6.378], [5.171, 9.845, 7.664], [1.86, 1.762, 10.719], [8.015, 0.734, 7.195], [0.844, 2.901, 6.883], [10.109, 7.124, 12.043], [9.223, 9.119, 6.028], [2.683, 10.059, 7.81], [0.941, 3.118, 8.496], [0.009, 8.8, 9.748], [7.574, 8.44, 9.502], [2.395, 0.167, 6.324], [3.27, 5.976, 12.333], [7.585, 9.832, 13.345], [8.362, 2.306, 7.016], [0.813, 10.01, 10.367], [4.749, 7.971, 5.607], [0.517, 7.113, 6.145], [4.431, 6.442, 5.991], [0.158, 7.355, 10.467], [0.293, 8.938, 8.144], [9.992, 2.824, 10.703], [5.069, 9.499, 6.065], [9.282, 4.474, 15.644], [6.181, 2.583, 18.786], [8.952, 1.061, 17.46], [3.437, 9.618, 21.225], [4.554, 7.87, 21.514], [5.919, 0.867, 22.986], [1.993, 0.822, 19.021], [3.435, 6.123, 21.226], [4.552, 0.868, 21.511], [10.063, 7.854, 19.327], [7.623, 2.798, 17.07], [7.218, 9.612, 22.615], [3.437, 2.621, 21.224], [9.82, 9.653, 17.298], [8.687, 6.116, 21.226], [5.963, 2.613, 21.028], [8.362, 0.862, 23.037], [6.418, 4.357, 14.7], [8.866, 7.754, 17.565], [1.969, 9.617, 22.619], [0.993, 6.086, 18.981], [3.113, 4.37, 23.038], [2.295, 5.982, 17.194], [4.842, 4.365, 19.38], [8.362, 4.361, 23.036], [4.552, 4.371, 21.512], [8.367, 7.864, 23.043], [7.214, 2.612, 22.612], [7.95, 3.097, 14.951], [7.232, 0.69, 18.468], [1.645, 7.678, 14.93], [1.966, 2.619, 22.614], [3.465, 7.806, 17.781], [0.67, 4.369, 22.988], [8.688, 9.612, 21.225], [0.86, 9.609, 18.865], [2.114, 7.771, 19.252], [9.806, 7.864, 21.517], [9.802, 4.364, 21.512], [0.717, 9.607, 21.034], [7.217, 6.113, 22.615], [10.009, 0.821, 19.335], [5.948, 9.648, 18.925], [3.118, 7.871, 23.045], [1.048, 2.61, 18.937], [7.273, 8.13, 18.744], [4.874, 2.769, 17.327], [4.842, 0.892, 19.347], [5.965, 9.61, 21.03], [5.925, 7.864, 22.988], [3.565, 4.344, 17.795], [2.166, 4.407, 19.284], [5.92, 4.367, 22.986], [1.966, 6.119, 22.618], [2.173, 9.341, 17.331], [0.713, 2.612, 21.03], [7.666, 6.064, 17.475], [8.864, 4.407, 17.699], [5.964, 6.114, 21.03], [6.634, 1.848, 13.805], [0.715, 6.113, 21.032], [10.093, 4.463, 19.37], [10.13, 2.673, 17.536], [3.112, 0.87, 23.036], [8.686, 2.612, 21.222], [4.803, 9.364, 17.308], [0.675, 7.864, 22.993], [0.671, 0.869, 22.987], [7.315, 4.274, 19.12], [6.207, 6.096, 18.884], [4.784, 7.839, 19.397], [9.802, 0.863, 21.512], [3.101, 10.905, 15.234], [7.272, 6.306, 14.922], [2.136, 4.38, 13.913], [3.422, 0.84, 17.343], [2.947, 9.128, 14.18], [9.343, 9.58, 14.532], [2.298, 2.838, 17.307], [10.229, 6.176, 17.354], [8.547, 7.942, 15.594], [4.694, 1.474, 14.537], [0.023, 0.982, 12.464], [8.876, 0.921, 9.57], [4.338, 4.297, 14.422], [4.803, 6.114, 17.438], [8.845, 1.088, 15.437], [0.841, 5.779, 15.395]]}, "notes_on_the_results": {"known_limit": "Where our DFT code holds a lanthanide's 4f shell in the core, it uses pslibrary's PAW files with an added f projector. That projector was set by agreement with VASP, so a repeat in VASP isn't wholly independent. "}, "run_times": ["melt and quench of 2 cells with the learned potential PET-MAD, 64 runs (160 atoms): 2,062 to 4,887 s each on 4 vCPUs (AMD EPYC, Intel Xeon).", "r²SCAN relaxation in our DFT code, 120 runs (160 atoms): 135 to 909 s each on 16 vCPUs (AMD EPYC, Intel Xeon).", "HSE06 single point in our DFT code, 3 runs (160 atoms): 547 to 818 s each on 16 vCPUs (AMD EPYC)."]}